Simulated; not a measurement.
{"formula": "Na3CeY2S6", "space_group": "C2/m", "property": "magnetic ground state among collinear orders", "method": {"name": "r²SCAN", "program": "dft", "known_error": "On compounds of Ce, Yb and the actinides in our tests, it told rightly whether a magnet has a net moment or is an antiferromagnet in 29 of 41, and gave moments to 30 of 43 that have no magnetic order. Its competing phases and elements may have used any of our builds. Put on one zero, their energies agreed within 0.13 meV per atom in nine of ten, but about one magnetic run in fifty ended in another state."}, "notes": ["The moments are spins alone, and a site's is that within a sphere whose radius is about 0.4 of its atom's shortest bond.", "r²SCAN leaves the 4f electron of trivalent Ce at the Fermi level, which can make an insulator a metal. A partly filled 4f shell has several states in r²SCAN, and a calculation can end in one that is up to 0.1 eV per atom above the lowest.", "Beside the open 4f shell of trivalent Ce, Eu or Yb, the gap in r²SCAN usually opens at the 4f levels, and was 4 to 8 times too narrow in our tests on five oxides.", "The moment on Ce is the spin alone, without the orbital moment, which opposes the spin and is usually larger."], "caution": "Some of these results are doubtful; see the notes after them.", "structure": {"cell": {"a": 6.999, "b": 12.124, "c": 7.022, "beta": 109.44}, "sites": [["Na", "2a", 0, 0, 0], ["Na", "4g", 0, 0.3338, 0], ["Ce", "2d", 0, 0.5, 0.5], ["Y", "4h", 0, 0.1668, 0.5], ["S", "4i", 0.2341, 0, 0.7312], ["S", "8j", 0.2483, 0.3285, 0.7301]], "relaxed_in": "r²SCAN", "starting_structure": "a calculated one from the Alexandria database"}, "values": {"magnetic_order": "ferromagnetic", "kind_of_order_is_decided_in_this_method": false, "net_moment_μB_per_formula_unit": 1.0, "magnetisation_T": 0.041, "site_moments_μB": {"Ce": 0.99}, "list_of_orders": [{"order": "spins opposed in none of the Ce–Ce pairs at 7.00 Å and all at 7.02 Å", "energy_meV_per_magnetic_atom": -0.5}, {"order": "spins opposed in 2/3 of the Ce–Ce pairs at 7.00 Å and none at 7.02 Å", "energy_meV_per_magnetic_atom": -0.1}, {"order": "spins opposed in 2/3 of the Ce–Ce pairs at 7.00 Å and all at 7.02 Å", "energy_meV_per_magnetic_atom": -0.1}, {"order": "parallel spins", "energy_meV_per_magnetic_atom": 0}]}, "ground_state": {"method": "r²SCAN", "program": "dft", "energy_above_hull_meV_per_atom": 4}, "notes_on_the_results": {"notes": ["By their coarse meshes of k-points, the list's energies can be several meV off.", "The lowest orders that were compared lie within 1 meV per magnetic atom of each other, so in this method the crystal would order only below about 10 K, if at all, unless other pairs of spins couple more strongly.", "The magnetic order is undecided, since the lowest states are too close to rank with confidence. One of them has opposed spins and no net moment, and the values are for another.", "This is the lowest state found from seven collinear starts. The list's distances and energies, per Ce, are from rougher runs with fewer k-points, on the structure relaxed from parallel spins. With the full k-points, and relaxed only where that promised a gain, the best other state lies 0.2 meV per Ce higher. The list leaves out the state without moments, which lies at +654."]}}